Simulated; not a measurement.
{"formula": "Cs2SnP2", "space_group": "Ibam", "property": "refractive index and optical absorption", "method": {"name": "r²SCAN+rVV10 by independent particles, moved to HSE06's gap, without excitons, local fields, phonons or spin–orbit coupling", "program": "dft", "known_error": "In our tests on 54 crystals with direct gaps over 1.2 eV, it missed the refractive index measured below the gap by 3% on average, while Abbe numbers were about a quarter too high, and absorption near the edge was often only half the measured."}, "notes": ["The onsets share the error of HSE06's gap. In our tests on 150 semiconductors to which it gave 1 to 4 eV, HSE06 missed the measured gap by 0.3 eV on average, and was up to about 1 eV too narrow in ionic ones.", "Coordinates of k are in the reciprocal axes of the conventional cell.", "The remaining notes are on the crystal's structure and ground state.", "The gap in r²SCAN+rVV10 is typically 20 to 30% too narrow, by our tests."], "values": {"refractive_index_at_long_wavelengths": 2.41, "electronic_permittivity": 5.83, "refractive_index_at_589_nm": 2.68, "refractive_index_at_589_nm_by_polarisation": {"along a": 2.55, "along b": 2.58, "along c": 2.9}, "birefringence_at_long_wavelengths": 0.267, "birefringence_at_589_nm": 0.353, "abbe_number": null, "onset_of_direct_absorption_at_1_per_μm_eV": 2.45, "onset_above_band_gap_eV": 0.36, "onset_of_direct_absorption_at_10_per_μm_eV": 3.19, "direct_absorption_at_589_nm_per_μm": 0, "efficiency_of_an_ideal_solar_cell_0.5_μm_thick_by_direct_absorption_percent": 11.0}, "structure": {"cell": {"a": 7.574, "b": 14.368, "c": 6.735}, "sites": [["Cs", "8j", 0.1559, 0.351, 0], ["Sn", "4a", 0, 0, 0.25], ["P", "8j", 0.1734, 0.096, 0]], "relaxed_in": "r²SCAN+rVV10", "starting_structure": "a calculated one, made by putting other elements into a structure from the Materials Project or the Crystallography Open Database and relaxing it with the learned potential PET-OMat"}, "ground_state": {"method": "r²SCAN+rVV10", "program": "dft", "energy_above_hull_meV_per_atom": 9, "magnetic_order": "none"}, "notes_on_the_results": {"notes": ["Every transition is moved up by 0.48 eV, which makes the least direct gap 2.42 eV, as in HSE06. The band gap in HSE06 is 2.09 eV, and without phonons nothing is absorbed between the two.", "The transition across r²SCAN+rVV10's least direct gap, at a point near k = (0, 0, 0.57), is weak: its Kane energy 2|p|²/m is 0.02 eV, as a mean over polarisations (0.00 along a, 0.05 along b and 0.00 along c). The first transition at that point whose mean Kane energy is 1 eV or more lies 0.85 eV higher.", "The polarisations' onsets lie close together: their spread, from where one reaches 1 per μm to where all do, is 0.05 eV.", "Up to 9 eV, the mean ε₂, smoothed by 0.1 eV, has peaks of 8.9 at 3.9 eV, 8.8 at 4.6 eV and 9.5 at 5.3 eV.", "The mean index rises by 0.3843 from 656 to 486 nm, for an Abbe number of 4.4, which doesn't count, since the crystal absorbs at or near those wavelengths.", "Sunlight (AM1.5G) offers 12.6 mA/cm² above the band gap of 2.09 eV, of which a film 500 nm thick on a mirror, with no reflection at its front, absorbs 6.7 by direct transitions. With only the radiative loss of a perfect absorber with that gap, a film's efficiency would be 11.0%. With so indirect a gap a real film also absorbs with a phonon's help, as silicon does, and could be far more efficient."]}, "run_times": {"this_property": ["HSE06 single point with band energies (10 atoms, 32 k-points, bands at 6 k-points): 15 s on 16 vCPUs (Intel Xeon).", "r²SCAN+rVV10 single point with independent-particle optics (10 atoms, 48 k-points, 105 bands, k·p interpolation between the k-points): 71 s on 4 vCPUs (Intel Xeon).", "r²SCAN+rVV10 single point with independent-particle optics (10 atoms, 48 k-points, 1 k-point for the optics, 22 empty bands): 42 s on 4 vCPUs (Intel Xeon).", "Together these used 12 vCPU-minutes."]}}